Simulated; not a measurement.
{"material": "amorphous In₅₃Sn₃₄Ga₁₃ oxide", "nominal_atomic_percent": {"Ga": 4.87, "In": 19.85, "O": 62.55, "Sn": 12.73}, "how_its_cells_were_made": "The learned potential PET-MAD-S 1.6 cooled 6 melts of about 98 atoms (starting temperature 3600 to 4200 K) at 80 to 240 K/ps, with its pressure corrected to DFT's, to 45% of their starting temperature, and then to 300 K in a few ps. VASP, in r²SCAN+rVV10 without spin, then relaxed each glass's atoms and volume at 0 K. Springs kept the hot anions from pairing. So fast a quench leaves more disorder than a real glass has, and the composition may really crystallise or unmix.", "cell": "Number 2 of 6. One cell's values scatter about the glass's.", "atoms_in_the_cell": {"Ga": 4, "In": 20, "O": 62, "Sn": 13}, "structure": {"method": "A learned potential's quench, last relaxed in r²SCAN+rVV10 by our DFT code.", "cubic_cell_side_angstrom": 10.952, "positions_angstrom": {"Ga": [[4.03, 9.58, 1.56], [10.65, 7.97, 7.58], [7.98, 2.06, 1.58], [9.55, 2.82, 6.67]], "In": [[10.75, 3.86, 2.11], [6.27, 1.95, 7.0], [1.03, 5.29, 9.71], [1.56, 9.34, 9.83], [1.58, 10.48, 6.53], [5.9, 7.12, 7.46], [4.73, 4.14, 8.79], [10.23, 0.86, 3.91], [0.76, 1.55, 8.83], [8.84, 6.96, 2.92], [3.07, 4.6, 2.83], [1.84, 0.44, 2.1], [4.95, 1.95, 3.3], [1.35, 8.64, 4.03], [0.15, 5.47, 5.21], [4.03, 6.53, 0.12], [6.92, 8.75, 0.26], [2.98, 7.49, 6.66], [4.17, 4.44, 5.69], [8.23, 2.59, 9.58]], "O": [[3.38, 2.92, 4.33], [3.94, 5.89, 4.2], [9.66, 9.61, 7.55], [0.03, 8.67, 0.25], [6.11, 10.18, 9.68], [6.69, 1.16, 2.47], [7.64, 7.55, 8.5], [8.07, 9.87, 1.66], [1.14, 4.27, 3.61], [8.76, 1.23, 0.13], [7.08, 9.42, 6.61], [1.44, 7.09, 5.38], [0.17, 5.41, 0.73], [10.9, 7.41, 2.94], [5.68, 5.88, 9.79], [10.95, 9.81, 5.14], [1.38, 8.6, 7.76], [1.79, 4.38, 6.2], [3.0, 9.44, 5.43], [7.37, 3.52, 0.7], [3.16, 10.29, 10.88], [7.87, 0.95, 8.06], [9.43, 5.06, 3.8], [2.38, 10.88, 8.49], [8.63, 9.37, 10.12], [4.11, 1.93, 9.85], [1.33, 3.24, 9.8], [2.26, 9.04, 2.2], [8.02, 6.99, 0.97], [10.79, 10.78, 2.15], [10.6, 6.41, 8.57], [4.15, 5.86, 7.36], [1.23, 1.5, 6.81], [9.98, 2.64, 8.4], [4.42, 8.67, 7.75], [4.43, 3.01, 7.08], [9.57, 4.71, 6.53], [5.5, 8.94, 2.79], [0.24, 0.07, 10.13], [9.42, 2.42, 2.62], [2.69, 6.35, 1.8], [3.9, 0.36, 2.27], [4.15, 3.27, 1.67], [2.04, 7.19, 10.28], [4.95, 0.34, 7.34], [7.12, 6.1, 3.84], [7.06, 5.49, 6.7], [4.89, 8.41, 0.35], [6.52, 3.18, 8.7], [7.88, 2.73, 5.9], [1.42, 0.94, 4.12], [8.47, 4.88, 9.7], [10.48, 2.58, 5.13], [3.27, 4.72, 10.23], [1.45, 2.42, 1.43], [8.5, 0.06, 4.67], [5.5, 5.96, 1.64], [8.02, 8.56, 4.01], [5.23, 7.82, 5.38], [5.89, 3.65, 4.44], [9.62, 7.33, 6.16], [5.65, 0.14, 4.66]], "Sn": [[5.03, 9.76, 6.03], [7.05, 10.3, 3.36], [9.76, 10.39, 0.47], [5.43, 7.0, 3.47], [7.78, 9.97, 8.44], [8.96, 9.24, 5.63], [4.28, 10.94, 9.25], [7.06, 5.4, 0.23], [7.66, 4.52, 4.95], [8.67, 5.86, 7.97], [1.56, 2.67, 5.18], [1.01, 7.26, 1.23], [2.91, 2.88, 0.13]]}}, "density": {"method": "The volume that VASP's r²SCAN+rVV10 gave after the learned potential's quench.", "known_error": "It was 4% from the measured density (root mean square) in 45 oxide glasses and dense films.", "g_per_cm3": 6.46}, "thermal_conductivity": {"method": "Calculated by the harmonic theory of Allen and Feldman, in r²SCAN+rVV10 without spin, by our plane-wave PAW DFT code. That relaxed the cell's atoms again at its volume, to 0.003 eV/Å, and found its force constants by perturbation theory, at 500 eV and Γ. They were interpolated to 4×4×4 wavevectors, with the long-ranged forces of the Born charges. A mode's diffusivity sums its couplings to the others by the heat flux, and we gave that sum's delta function a Gaussian's standard deviation of 1 meV, which is four spacings of the lower half of the modes. The modes have Bose–Einstein statistics, and the structure is frozen at every temperature. Anharmonicity, the long free paths of sound waves, any electrons' heat and a film's interfaces are left out.", "known_error": "It usually reads low, and it failed its check on films. For about 55 bulk oxide glasses at room temperature, it gave a median 0.8 of the measured value, and 0.65 to 1.1 for eight in ten. About a quarter of those were measured as diffusivities, which we multiplied by our own heat capacities. For 19 oxide and nitride films the median was 0.8 too, but that range was 0.5 to 1.6, and it predicted the changes between one laboratory's films no better than assuming none. In–Zn and In–Ga–Zn oxides read 0.45 to 0.75, and no oxide of Hf or Zr could be checked. Other temperatures are nearly unchecked, and the cold values can be much lower still, as Si₃N₄'s was at 100 K.", "cautions": ["Some of these results are doubtful; see the notes after them."], "at_300_k_w_per_m_k": 0.769, "along_x_y_and_z_at_300_k_w_per_m_k": [0.797, 0.767, 0.743], "by_temperature_w_per_m_k": {"100 K": 0.439, "150 K": 0.571, "200 K": 0.662, "250 K": 0.725, "300 K": 0.769, "400 K": 0.823, "500 K": 0.853, "600 K": 0.87}, "notes_on_the_results": {"cautions": ["In this cell, some interpolated modes away from Γ are imaginary, and are left out."]}}, "dielectric_response": {"method": "Perturbation theory in r²SCAN+rVV10 by our DFT code, on a shifted 2×2×2 mesh, with the ions' part from the harmonic modes at Γ. One soft mode can dominate that part in a cell.", "known_error": "These weren't themselves checked against measurements. In 356 oxide cells both constants were a median 2% above those of a method in VASP, whose static constant erred by about 25% against measured oxides. That one was 1.6 to 1.8 times too high for five of nine films with much La or Zr, and only 0.4 to 0.6 of the four highest measured constants, those of Nb₂O₅, SrTa₂O₆, LaLuO₃ and a bismuth borate.", "electronic_dielectric_constant": 4.31, "static_dielectric_constant": 16.8, "mean_born_charges_e": {"Ga": 2.91, "In": 3.27, "O": -2.09, "Sn": 4.02}}, "notes_on_the_results": {"remarks": ["1 of the 6 melts showed Bragg peaks at first, and ended amorphous only when cooled again, faster."]}, "run_times": ["r²SCAN+rVV10 relaxation, perturbation theory with a field and Allen–Feldman sums in our DFT code (99 atoms): 626 s on 16 vCPUs (AMD EPYC)."]}